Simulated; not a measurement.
{"formula": "Cs2KMn2Cl7", "space_group": "I4/mmm", "property": "refractive index and optical absorption", "method": {"name": "r²SCAN+U+rVV10 by independent particles, moved to HSE06's gap, without excitons, local fields, phonons or spin–orbit coupling", "program": "dft", "known_error": "We have no test on magnets, and in our tests on 54 other crystals with direct gaps over 1.2 eV, it missed the refractive index measured below the gap by 3% on average."}, "notes": ["In a magnet one shift for all transitions is crude, and those within an ion's own shell, which colour many such crystals, are missing.", "The onsets share the error of HSE06's gap. We have no test on such salts of divalent manganese, and in our tests on ten ionic halides without moments, to which it gave 4 to 6 eV, HSE06 was 1.1 to 2.6 eV narrower than the measured band gap.", "The remaining notes are on the crystal's structure and ground state.", "In our tests on five chlorides and bromides, the gap in r²SCAN with a U was up to 1.5 eV too narrow.", "r²SCAN+U+rVV10 can choose the wrong magnetic order, or give one to a crystal that really has none."], "structure": {"cell": {"a": 5.065, "c": 26.668}, "sites": [["Cs", "4e", 0, 0, 0.1814], ["K", "2a", 0, 0, 0], ["Mn", "4e", 0, 0, 0.4052], ["Cl", "2b", 0, 0, 0.5], ["Cl", "4e", 0, 0, 0.3113], ["Cl", "8g", 0, 0.5, 0.0899]], "relaxed_in": "r²SCAN+U+rVV10 (U = 1.7 eV on Mn)", "starting_structure": "a calculated one from the Alexandria database"}, "values": {"refractive_index_at_long_wavelengths": 1.72, "electronic_permittivity": 2.95, "refractive_index_at_589_nm": 1.74, "birefringence_at_long_wavelengths": 0.001, "birefringence_at_589_nm": 0.001, "abbe_number": 40, "onset_of_direct_absorption_at_1_per_μm_eV": 5.61, "onset_above_band_gap_eV": 0.15, "onset_of_direct_absorption_at_10_per_μm_eV": 5.75, "direct_absorption_at_589_nm_per_μm": 0, "efficiency_of_an_ideal_solar_cell_0.5_μm_thick_by_direct_absorption_percent": 0.0}, "ground_state": {"method": "r²SCAN+U+rVV10", "program": "dft", "energy_above_hull_meV_per_atom": 24, "magnetic_order": "antiferromagnetic"}, "notes_on_the_results": {"notes": ["Every transition is moved up by 0.77 eV, which makes the least direct gap 5.58 eV, as in HSE06. The band gap in HSE06 is 5.46 eV, and without phonons nothing is absorbed between the two.", "The transition across r²SCAN+U+rVV10's least direct gap is weak: its Kane energy 2|p|²/m is 0.08 eV, as a mean over polarisations (0.01 across c and 0.22 along c). That is summed over the 2 transitions within about 0.03 eV of the lowest. The first transition at that point whose mean Kane energy is 1 eV or more lies 0.86 eV higher.", "The polarisations' onsets lie close together: their spread, from where one reaches 1 per μm to where all do, is 0.04 eV.", "Up to 13 eV, the mean ε₂, smoothed by 0.1 eV, has peaks of 0.75 at 5.8 eV, 2.9 at 6.9 eV and 3.7 at 9.9 eV."]}, "run_times": {"this_property": ["HSE06 single point with band energies (24 atoms, 15 k-points, bands at 9 k-points, spin-polarised): 68 s on 32 vCPUs (Intel Xeon).", "r²SCAN+U+rVV10 single point with independent-particle optics (24 atoms, 64 k-points, 32-point k-mesh for the optics, 247 bands, k·p interpolation between the k-points, spin-polarised): 3.7 min on 16 vCPUs (Intel Xeon).", "r²SCAN+U+rVV10 single point with independent-particle optics (24 atoms, 64 k-points, 1 k-point for the optics, 87 empty bands, spin-polarised): 72 s on 16 vCPUs (Intel Xeon).", "Together these used 1.9 vCPU-hours."]}}